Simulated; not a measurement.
{"formula": "Rb3ICl2", "space_group": "P-3m1", "property": "relaxed structure and formation energy", "method": {"name": "r²SCAN+rVV10", "program": "dft"}, "notes": ["A learned potential took the relaxation's first steps, and DFT finished it. No distortion of lower symmetry was looked for, except any that an order of spins or orbitals brings, so the crystal may be unstable against one.", "The values with spin–orbit coupling rest on a further run, with no atom moved. All the others leave it out.", "The hull is built from a list of measured and predicted phases of these elements, in the same method. Most of those were relaxed by a learned potential and then loosely by DFT, which in a few left the potential's cell as it was.", "A label such as Rb1 counts that element's sites, in the structure's order.", "The formation energy is relative to bcc Rb, solid I₂ and Cl₂ molecules.", "Our list of phases has no other structure of this formula, so none was compared.", "The gap of a halide in r²SCAN+rVV10 is typically 25 to 35% too narrow, by our tests.", "With spin–orbit coupling a gap in r²SCAN+rVV10 is usually too narrow, so it needn't be nearer the real one than the gap without."], "structure": {"cell": {"a": 4.799, "c": 11.776}, "sites": [["Rb", "1a", 0, 0, 0], ["Rb", "2d", "1/3", "2/3", 0.3059], ["I", "1b", 0, 0, 0.5], ["Cl", "2d", "1/3", "2/3", 0.8473]], "relaxed_in": "r²SCAN+rVV10", "before_relaxation": {"source": "a calculated one from the Open Quantum Materials Database", "space_group": "P-3m1", "cell": {"a": 4.865, "c": 12.085}, "sites": [["Rb", "1a", 0, 0, 0], ["Rb", "2d", "1/3", "2/3", 0.3076], ["I", "1b", 0, 0, 0.5], ["Cl", "2d", "1/3", "2/3", 0.8465]]}}, "values": {"formation_energy_eV_per_atom": -2.076, "energy_above_hull_meV_per_atom": 15, "cohesive_energy_eV_per_atom": 3.17, "band_gap_eV": 4.2, "gap_is_direct": true, "least_direct_gap_eV": 4.2, "density_g_per_cm3": 3.21, "volume_Å3_per_atom": 39.15, "magnetic_order": "none", "formation_energy_with_spin_orbit_eV_per_atom": -2.072, "band_gap_with_spin_orbit_eV": 3.89, "least_direct_gap_with_spin_orbit_eV": 3.89, "dimensions_of_bonding": 3, "is_polar": false, "nearest_neighbours_Å": {"Rb–Cl": 3.3, "Rb–I": 3.59}, "neighbours": {"Rb1": "6 Cl at 3.30 Å [RbCl₆ octahedron, angles 87 to 93°]", "Rb2": "3 Cl at 3.31 Å and 3 I at 3.59 Å [RbCl₃I₃ octahedron, angles 84 to 93°]", "I": "6 Rb at 3.59 Å", "Cl": "6 Rb (3 at 3.30 and 3 at 3.31 Å)"}, "lowest_mixture_of_other_formulas": [{"formula": "RbCl", "space_group": "Pm-3m", "share_of_atoms": 0.667, "formation_energy_eV_per_atom": -2.282, "structure_is_from": "the Materials Project"}, {"formula": "RbI", "space_group": "Fm-3m", "share_of_atoms": 0.333, "formation_energy_eV_per_atom": -1.71, "structure_is_from": "the Materials Project"}], "energy_above_that_mixture_meV_per_atom": 15}, "notes_on_the_results": {"notes": ["The RbCl in the mixture lies 5 meV per atom below its usual form, which is in space group Fm-3m (COD 9009736).", "The relaxed crystal is itself among the listed phases, one from OQMD.", "No moments survive from a start with parallel spins.", "The band gap is direct, at Γ."], "on_the_method": {"known_error": "On compounds with a large volume per atom in our tests, it missed measured formation enthalpies by 0.06 eV per atom and volumes by 1.7% on average. Its competing phases and elements may have used any of our builds. Put on one zero, their energies agreed within 0.13 meV per atom in nine of ten, but about one magnetic run in fifty ended in another state."}}, "run_times": {"relaxation_and_ground_state": ["The learned potential PET-MAD, first guess at the structure, which DFT may not use (6 atoms): 15 s on 4 vCPUs (Intel Xeon).", "r²SCAN+rVV10 single point, 2 runs (6 atoms): 7 s (36 k-points) and 10 s (50 k-points, spin-polarised) on 4 vCPUs (Intel Xeon).", "r²SCAN+rVV10 relaxation (6 atoms, 50 k-points, 6 steps): 7 s on 4 vCPUs (Intel Xeon).", "r²SCAN+rVV10 relaxation (6 atoms, 243 k-points, 2 steps): 8 s on 16 vCPUs (Intel Xeon).", "r²SCAN+rVV10 single point with band energies, 2 runs (6 atoms, 50 k-points): 7 s (bands at 3 k-points) and 13 s (bands at 51 k-points) on 4 vCPUs (Intel Xeon).", "r²SCAN+rVV10+SOC single point with band energies (6 atoms, 36 k-points, bands at 7 k-points): 13 s on 4 vCPUs (Intel Xeon).", "r²SCAN+rVV10+SOC single point with band energies (6 atoms, 36 k-points, with a search for the band edges over many further k-points): 7 s on 16 vCPUs (Intel Xeon).", "Together these used 8.8 vCPU-minutes."]}}